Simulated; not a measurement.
{"formula": "Ca8Rh2Au3", "space_group": "Cmmm", "property": "optical response and colour of a metal", "method": {"name": "r²SCAN", "program": "dft", "known_error": "In our tests on 21 metals, its reflectance near 633 nm missed the measured one by 4 percentage points in the median, but by 19 to 28 in copper, TiN and AuAl₂, and in an earlier test by 38 in VN."}, "notes": ["The spectrum is that of independent particles, without local fields or spin–orbit coupling. The free electrons' damping isn't calculated, but taken as 0.1 eV. The transitions between bands are smeared by 0.1 eV, and their lifetimes, which would smooth peaks and dips, are left out.", "A reflectance is a flat surface's at normal incidence, and the colour is that of its mirror reflection in daylight. They and ε are means over polarisations. The film is free-standing and has that mean ε, and the sunlight is AM1.5G. The sphere is far smaller than the wavelength, and a value for a range is a mean over photon energy.", "r²SCAN puts the filled d bands of Au too high, so any transitions from them begin too low, in a true metal by some tenths of an eV.", "The lowest plasmon is taken as the first energy at which ε₁ rises through zero with an ε₂ under 2, or under 5 if that zero is sharp. The strongest peak of energy loss can lie far higher. Over 8 eV ε₁ often grazes zero, so the plasmon can be many eV wide, and another zero could have counted. Its energy hasn't been tested against measurement."], "structure": {"cell": {"a": 9.916, "b": 14.094, "c": 4.971}, "sites": [["Ca", "4i", 0, 0.1322, 0], ["Ca", "4i", 0, 0.3691, 0], ["Ca", "8q", 0.2474, 0.1312, 0.5], ["Rh", "4j", 0, 0.254, 0.5], ["Au", "2c", 0.5, 0, 0.5], ["Au", "4g", 0.2499, 0, 0]], "relaxed_in": "r²SCAN", "starting_structure": "a calculated one from the Alexandria database"}, "values": {"unscreened_plasma_energy_of_free_electrons_eV": 2.71, "least_unscreened_plasma_energy_over_polarisations_eV": 2.35, "polarisation_of_plasmon_and_onset": "along c", "lowest_plasmon_eV": 10.59, "interband_onset_eV": null, "reflectance_percent": {"450 nm": 53, "550 nm": 58, "633 nm": 62, "650 nm": 62}, "permittivity_at_633_nm": {"ε1": -8.2, "ε2": 13}, "interband_ε2": {"0.5 eV": 45, "0.75 eV": 41, "1 eV": 39, "1.25 eV": 31, "1.5 eV": 24, "2 eV": 12, "3 eV": 5.0, "5 eV": 4.0}, "plasmonic_quality_−ε1/ε2_at_633_nm": 0.63, "colour_CIELAB": {"L*": 81, "a*": 2, "b*": 6, "C*": 6}, "sunlight_absorbed_by_an_opaque_piece_percent": 39, "daylight_through_a_10_nm_film_percent": 39, "width_of_hyperbolic_range_eV": 0.0, "absorption_of_a_small_sphere_in_water_um2_per_um3": {"400 to 700 nm": 34, "700 to 1350 nm": 5.4}, "mean_interband_ε2_from_800_to_2500_nm": 36}, "ground_state": {"method": "r²SCAN", "program": "dft", "energy_above_hull_meV_per_atom": 65, "magnetic_order": "none"}, "notes_on_the_results": {"notes": ["The free electrons' plasma energy is 2.71 eV (2.8 along a, 2.3 along b and 2.9 along c). The plasmon is given for light polarised along c, where the crystal conducts best. That polarisation's ε₁ first rises through zero at 0.69 eV, but with an ε₂ of 36 that is too damped to count as a plasmon. The lowest zero that is sharp, or has little loss, is the plasmon at 10.59 eV. By axis, the lowest plasmons are: none under 8 eV (a zero at 0.89 eV is too damped) along a, 3.66 eV (a zero at 0.30 eV is too damped) along b and none under 8 eV (a zero at 0.69 eV is too damped) along c.", "Up to 8 eV, the mean ε₂ of the transitions between bands has local peaks of 4.3 at 4.3 eV and 5.2 at 5.8 eV. For light polarised along c, the ε₂ of the transitions between bands is already over 1 at 0.3 eV, the lowest energy that is looked at, so no onset is given. A clear window, in which it stays under 1 just above the plasmon, is looked for only where the plasmon lies under 5 eV.", "Between 0.5 and 5 eV, a small sphere of it in water absorbs with its most prominent peak at 3.36 eV, where its cross-section for each volume is 88 μm² per μm³ and ε is −2.4 + 2.1i for the polarisation that absorbs most. The sphere's plasmon needs ε₁ near −3.5 and a small ε₂.", "From 0.31 eV to 0.89 eV, ε₁ is negative for one polarisation and positive for another, and that is the widest of several such stretches. But to count as hyperbolic it has to be larger in size than ε₂ in both, and no such range is 0.05 eV wide. Within that stretch it comes nearest at 0.35 eV, where ε is −25 + 79i along a, 16 + 41i along b and −25 + 67i along c."]}, "run_times": {"this_property": ["r²SCAN single point with independent-particle optics (13 atoms, 180 k-points, 90-point k-mesh for the optics, 233 bands, k·p interpolation between the k-points): 3.9 min on 4 vCPUs (Intel Xeon)."]}}